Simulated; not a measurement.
{"formula": "Ag2MgGaF7", "space_group": "Imma", "property": "spin–orbit splittings at the band edges", "method": {"name": "r²SCAN with spin–orbit coupling", "program": "dft", "known_error": "In our tests on 11 semiconductors with no atom heavier than tellurium, r²SCAN's split-off energies were typically 5% under the measured ones (in Carrier and Wei, arXiv:cond-mat/0403409), while its gaps are usually too narrow, and its spin splittings have had only one test against measurement (Sakano et al., arXiv:1205.3005)."}, "notes": ["The bands, and so the gap, were made self-consistent with spin–orbit coupling, with no atom moved.", "The crystal has an inversion, which with time reversal keeps every level twofold, so no band's spins are split.", "Coordinates of k are in the reciprocal axes of the conventional cell.", "The remaining notes are on the crystal's structure and ground state.", "r²SCAN puts Cu's and Ag's filled d levels too high, so such a compound's gap is typically 1 to 2 eV too narrow, and can close."], "values": {"r²SCAN_gap_without_the_coupling_eV": 2.21, "r²SCAN_gap_with_the_coupling_eV": 2.15, "valence_top_at": "near k = (0.62, 0, 0)", "conduction_bottom_at": "Γ", "valence_spin_splitting_meV": 0, "valence_spin_splitting_coefficient_α_eV_Å": 0, "conduction_spin_splitting_meV": 0, "conduction_spin_splitting_coefficient_α_eV_Å": 0}, "structure": {"cell": {"a": 7.252, "b": 10.189, "c": 7.674}, "sites": [["Ag", "4a", 0, 0, 0], ["Ag", "4c", 0.25, 0.25, 0.25], ["Mg", "4d", 0.25, 0.25, 0.75], ["Ga", "4b", 0, 0, 0.5], ["F", "4e", 0, 0.25, 0.8449], ["F", "8h", 0, 0.0917, 0.2831], ["F", "16j", 0.1883, 0.1141, 0.5742]], "relaxed_in": "r²SCAN", "starting_structure": "a calculated one from the Materials Cloud three-dimensional crystals database, as copied in the data set Massive Atomic Diversity"}, "ground_state": {"method": "r²SCAN", "program": "dft", "energy_above_hull_meV_per_atom": 0, "magnetic_order": "none"}, "notes_on_the_results": {"notes": ["Without the coupling, neither edge is a threefold level that lies clear of the other bands, so no split-off energy is given."]}, "run_times": {"this_property": ["r²SCAN+SOC single point with band energies (22 atoms, 45 k-points, with a search for the band edges): 6.2 min on 16 vCPUs (Intel Xeon)."]}}